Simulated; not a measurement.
{"material": "amorphous Nb₅₃Ti₄₇ oxide", "nominal_atomic_percent": {"Nb": 16.23, "O": 69.37, "Ti": 14.4}, "how_its_cells_were_made": "The learned potential PET-MAD-S 1.6 cooled 6 melts of about 98 atoms (starting temperature 3100 to 3800 K) at 69 to 84 K/ps, with its pressure corrected to DFT's, to 45% of their starting temperature, and then to 300 K in a few ps. VASP, in r²SCAN+rVV10 without spin, then relaxed each glass's atoms and volume at 0 K. Springs kept the hot anions from pairing. So fast a quench leaves more disorder than a real glass has, and the composition may really crystallise or unmix.", "cell": "Number 1 of 6. One cell's values scatter about the glass's.", "atoms_in_the_cell": {"Nb": 16, "O": 68, "Ti": 14}, "structure": {"method": "A learned potential's quench, last relaxed in r²SCAN+rVV10 by our DFT code.", "cubic_cell_side_angstrom": 10.883, "positions_angstrom": {"Nb": [[9.53, 8.87, 10.42], [6.01, 9.96, 0.55], [2.65, 4.34, 6.26], [8.15, 3.4, 9.43], [9.15, 0.55, 7.86], [5.62, 4.72, 0.16], [1.75, 1.81, 2.69], [3.06, 5.41, 9.27], [5.74, 7.21, 2.99], [6.11, 8.25, 6.04], [0.48, 5.21, 4.19], [0.5, 2.05, 5.51], [0.95, 7.52, 8.08], [7.74, 5.1, 4.07], [4.57, 10.78, 3.69], [4.24, 2.25, 9.39]], "O": [[3.9, 7.24, 3.23], [5.03, 0.79, 10.22], [9.3, 9.67, 8.78], [5.62, 9.28, 9.53], [5.76, 5.17, 3.7], [7.62, 6.21, 2.37], [8.65, 5.05, 8.69], [6.94, 7.14, 4.55], [0.55, 4.19, 5.91], [1.32, 4.57, 9.6], [0.28, 0.84, 6.98], [3.99, 0.41, 5.38], [2.28, 2.48, 6.26], [4.92, 5.83, 9.63], [3.54, 1.9, 2.97], [3.02, 10.23, 2.84], [8.18, 7.51, 10.39], [3.96, 9.24, 0.51], [7.91, 0.3, 3.52], [10.36, 6.87, 7.1], [9.59, 2.3, 5.05], [1.1, 0.81, 4.19], [5.47, 9.12, 4.15], [8.6, 0.21, 6.22], [7.91, 10.16, 0.65], [1.02, 3.26, 3.66], [0.18, 7.08, 4.32], [7.43, 3.31, 3.79], [10.2, 9.67, 3.31], [5.71, 3.32, 1.55], [2.57, 5.85, 0.37], [0.07, 7.73, 9.73], [4.68, 7.46, 6.57], [10.34, 10.25, 0.58], [2.52, 1.6, 9.1], [1.58, 0.67, 1.12], [2.76, 7.43, 9.12], [5.5, 0.15, 1.92], [2.42, 5.45, 4.76], [9.71, 7.75, 1.46], [10.0, 1.35, 2.07], [3.87, 3.73, 10.55], [0.94, 2.95, 1.0], [2.1, 5.88, 7.47], [3.59, 10.23, 8.19], [3.54, 4.32, 2.63], [1.97, 9.87, 10.06], [6.26, 3.21, 9.52], [5.07, 6.06, 1.39], [9.23, 2.5, 10.67], [6.78, 2.14, 6.17], [5.68, 1.62, 4.05], [4.35, 3.62, 5.34], [3.67, 4.01, 8.01], [0.05, 0.79, 9.43], [6.23, 8.41, 1.61], [8.97, 2.47, 8.01], [6.07, 10.03, 6.72], [1.51, 8.31, 1.79], [9.6, 4.94, 3.56], [7.38, 0.52, 8.73], [1.19, 9.21, 7.55], [10.08, 5.27, 0.44], [1.16, 5.56, 2.35], [4.91, 1.56, 7.72], [7.47, 7.55, 7.22], [8.2, 5.18, 5.9], [7.5, 4.85, 0.06]], "Ti": [[7.86, 1.67, 4.79], [3.64, 9.03, 9.49], [8.62, 6.28, 0.81], [5.73, 10.77, 8.31], [3.07, 5.93, 2.19], [0.91, 4.75, 0.5], [5.1, 3.39, 3.2], [4.98, 1.98, 5.86], [10.72, 1.44, 0.33], [8.66, 6.21, 7.3], [1.57, 0.12, 8.54], [9.09, 10.7, 2.25], [2.31, 9.78, 1.14], [0.01, 8.12, 2.81]]}}, "density": {"method": "The volume that VASP's r²SCAN+rVV10 gave after the learned potential's quench.", "known_error": "It was 4% from the measured density (root mean square) in 45 oxide glasses and dense films.", "g_per_cm3": 4.18}, "thermal_conductivity": {"method": "Calculated by the harmonic theory of Allen and Feldman, in r²SCAN+rVV10 without spin, by our plane-wave PAW DFT code. That relaxed the cell's atoms again at its volume, to 0.003 eV/Å, and found its force constants by perturbation theory, at 500 eV and Γ. They were interpolated to 4×4×4 wavevectors, with the long-ranged forces of the Born charges. A mode's diffusivity sums its couplings to the others by the heat flux, and we gave that sum's delta function a Gaussian's standard deviation of 1.2 meV, which is four spacings of the lower half of the modes. The modes have Bose–Einstein statistics, and the structure is frozen at every temperature. Anharmonicity, the long free paths of sound waves, any electrons' heat and a film's interfaces are left out.", "known_error": "It usually reads low, and it failed its check on films. For about 55 bulk oxide glasses at room temperature, it gave a median 0.8 of the measured value, and 0.65 to 1.1 for eight in ten. About a quarter of those were measured as diffusivities, which we multiplied by our own heat capacities. For 19 oxide and nitride films the median was 0.8 too, but that range was 0.5 to 1.6, and it predicted the changes between one laboratory's films no better than assuming none. In–Zn and In–Ga–Zn oxides read 0.45 to 0.75, and no oxide of Hf or Zr could be checked. Other temperatures are nearly unchecked, and the cold values can be much lower still, as Si₃N₄'s was at 100 K.", "cautions": ["Some of these results are doubtful; see the notes after them."], "at_300_k_w_per_m_k": 0.874, "along_x_y_and_z_at_300_k_w_per_m_k": [0.946, 0.858, 0.819], "by_temperature_w_per_m_k": {"100 K": 0.439, "150 K": 0.605, "200 K": 0.724, "250 K": 0.81, "300 K": 0.874, "400 K": 0.958, "500 K": 1.01, "600 K": 1.04}, "notes_on_the_results": {"cautions": ["In this cell, some interpolated modes away from Γ are imaginary, and are left out."]}}, "dielectric_response": {"method": "Perturbation theory in r²SCAN+rVV10 by our DFT code, on a shifted 2×2×2 mesh, with the ions' part from the harmonic modes at Γ. One soft mode can dominate that part in a cell.", "known_error": "These weren't themselves checked against measurements. In 356 oxide cells both constants were a median 2% above those of a method in VASP, whose static constant erred by about 25% against measured oxides. That one was 1.6 to 1.8 times too high for five of nine films with much La or Zr, and only 0.4 to 0.6 of the four highest measured constants, those of Nb₂O₅, SrTa₂O₆, LaLuO₃ and a bismuth borate.", "electronic_dielectric_constant": 4.86, "static_dielectric_constant": 36.8, "mean_born_charges_e": {"Nb": 6.22, "O": -2.52, "Ti": 5.15}}, "run_times": ["r²SCAN+rVV10 relaxation, perturbation theory with a field and Allen–Feldman sums in our DFT code (98 atoms): 522 s on 16 vCPUs (AMD EPYC)."]}